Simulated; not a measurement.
{"formula": "Pd9Ga2Sb", "space_group": "P4/mmm", "property": "orbital make-up of the electronic states", "method": {"name": "r²SCAN, with Löwdin's projections of the states", "program": "our DFT code", "known_error": "In our tests on 61 crystals, our DFT code and VASP agreed within 0.05 eV on a centre and 1 point on a share nine times in ten, but another choice of orbitals often changes a share by 10 to 60% of itself, and typically moves a centre by 0.1 eV, or by 0.3 for an early metal's d and 0.7 for a metal's p."}, "notes": ["Our DFT code projects the states on free atoms' orbitals, made orthogonal by Löwdin's method, and our own script averages over energy, so counts and shares are approximate.", "A shell's centre is the mean energy of the middle 80% of its filled states, over all its element's atoms, and its marks are the means around their 10% and 90% points. Its count includes its share of the bonds, so a formally empty shell has one too.", "Energies are from the Fermi level, and states are counted down to −12 eV, or −17 for Ga 4s, Ga 4p, Sb 5s and Sb 5p. A shell may have gaps between its marks, so its centre is a mean and needn't be a level. Weight in a distant band can pull a mark far out, and the centre too.", "Densities of states are of both spins, and are converged to about 5%, except beside narrow peaks and in dips. Those at the Fermi level are averaged over about 0.1 eV, so beside a steep edge they take in its tail.", "The rest of the states lies in shells that aren't named, such as most elements' outer s, or in no orbital, as between the atoms. Most metals' empty p shells aren't projected on, so their neighbours' counts and shares take in part of that weight.", "These states are calculated without spin–orbit coupling, which would split Sb 5p."], "structure": {"cell": {"a": 3.94, "c": 11.726}, "sites": [["Pd", "1a", 0, 0, 0], ["Pd", "2e", 0, 0.5, 0.5], ["Pd", "2g", 0, 0, 0.3364], ["Pd", "4i", 0, 0.5, 0.1738], ["Ga", "2h", 0.5, 0.5, 0.3411], ["Sb", "1c", 0.5, 0.5, 0]], "relaxed_in": "r²SCAN", "starting_structure": "a calculated one from the Alexandria database"}, "values": {"filled_shells": {"Pd 4d": {"electrons_per_atom": 9.3, "centre_eV": -2.71, "lower_mark_eV": -4.7, "upper_mark_eV": -0.8}, "Ga 4s": {"electrons_per_atom": 1.2, "centre_eV": -6.3, "lower_mark_eV": -8.2, "upper_mark_eV": -0.6}, "Ga 4p": {"electrons_per_atom": 1.9, "centre_eV": -3.76, "lower_mark_eV": -5.8, "upper_mark_eV": -1.2}, "Sb 5s": {"electrons_per_atom": 1.6, "centre_eV": -9.69, "lower_mark_eV": -11.5, "upper_mark_eV": -1.2}, "Sb 5p": {"electrons_per_atom": 3.0, "centre_eV": -4.87, "lower_mark_eV": -6.4, "upper_mark_eV": -1.5}}, "states_at_the_fermi_level_per_eV_per_atom": 0.67, "mean_states_per_eV_per_atom_in_ranges_from_the_fermi_level": {"−1.5 to 0 eV": 1.22, "−0.3 to 0 eV": 0.9, "0 to 0.3 eV": 0.33, "0 to 1.5 eV": 0.31}, "shares_at_the_fermi_level_percent": {"Pd 4d": 79, "Ga 4s": 5, "Ga 4p": 4, "Sb 5p": 3, "the rest": 8}, "states_at_the_fermi_level_per_eV_per_atom_of_its_element": {"Pd 4d": 0.71, "Ga 4s": 0.18, "Ga 4p": 0.17, "Sb 5s": 0.033, "Sb 5p": 0.23}}, "ground_state": {"method": "r²SCAN", "program": "our DFT code", "energy_above_hull_meV_per_atom": 43, "magnetic_order": "none"}, "notes_on_the_results": {"notes": ["Within 1.5 eV of the Fermi level the density of states, per eV and atom and averaged over about 0.1 eV, is highest (1.92) at the lower end of that range. Within 1.5 eV of the Fermi level it is lowest (0.093) at +0.40 eV."]}, "run_times": {"this_property": ["Our DFT code, r²SCAN single point with density of states (12 atoms, 243 k-points, 1,734-point k-mesh for the density of states): 32 s on 16 vCPUs (Intel Xeon)."]}}